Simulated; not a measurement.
{"formula": "Y3PtIn3Sn2", "space_group": "P-62m", "property": "vacancy", "of": {"defect": "Y vacancy", "charge": 0}, "method": {"name": "r²SCAN supercell, relaxed in a fixed cell", "program": "dft", "known_error": "In 25 pure metals the vacancy's energy was 0.3 eV from the measured one on average and up to 1.1 eV off; no alloy or metallic compound was checked, and of magnetic compounds only two oxides, whose O vacancies were 0.3 and 0.9 eV too high."}, "notes": ["It is in a supercell of 54 atoms that repeats every 11.6 Å.", "In the compound the chemical potential of Y is at most its element's, and wherever it is lower, the vacancy costs less by as much.", "The values leave out spin–orbit coupling."], "structure": {"cell": {"a": 7.586, "c": 4.404}, "sites": [["Y", "3f", 0.392, 0, 0], ["Pt", "1a", 0, 0, 0], ["In", "3g", 0.7641, 0, 0.5], ["Sn", "2d", "1/3", "2/3", 0.5]], "relaxed_in": "r²SCAN", "starting_structure": "a calculated one from the Alexandria database"}, "values": {"formation_energy_with_its_atom_put_in_its_element_eV": 2.01, "the_same_with_no_atom_moved_eV": 2.23, "element_as": "hcp Y (space group P6_3/mmc, ferromagnetic in r²SCAN, unlike the real metal; the moments lower that metal by about 40 meV per Y atom)", "change_of_net_moment_muB": 0.0}, "ground_state": {"method": "r²SCAN", "program": "dft", "energy_above_hull_meV_per_atom": 24, "magnetic_order": "none"}, "notes_on_the_results": {"notes": ["Relaxing moves the nearest atoms: 1 Pt by 0.20 Å outwards; 4 Sn by 0.04 Å inwards; 4 In by 0.11 Å inwards.", "A learned potential (PET-OMat) gave DFT its first guess, and found no other low minimum by pushing the atoms around this vacancy."]}, "run_times": {"this_property": ["The learned potential PET-OMat, relaxations of a supercell with a vacancy (53 atoms, 1 defect position): 28 s on 16 vCPUs (AMD EPYC).", "r²SCAN relaxation in a fixed cell, 2 runs (16 k-points, 4 steps): 76 s (53 atoms) and 78 s (54 atoms) on 16 vCPUs (Intel Xeon).", "r²SCAN single point, 4 runs (53 atoms): from 17 s (16 k-points) to 2.0 min (5×5×5 k-mesh) on 16 vCPUs (AMD EPYC), summing to 4.5 min.", "r²SCAN single point, 2 runs (9 atoms): 19 s (96 k-points) and 81 s (750 k-points) on 4 vCPUs (Intel Xeon).", "Together these used 2.1 vCPU-hours.", "Its runs, timed or not, include those on the perfect crystal, but not any shared ones behind its element's energy."]}}